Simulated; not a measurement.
{"material": "amorphous Ta₀.₉Si₀.₁O₂.₄₅ on Si", "family": "amorphous insulators on silicon, germanium and other cubic channels", "design": {"channel": "Si", "host": "Ta", "guest": "Si", "share": 0.1, "nitrogen": 0}, "what": "one periodic stack of amorphous Ta₀.₉Si₀.₁O₂.₄₅ and Si(001), with two interfaces", "formula": "Ta28O92Si91", "method": "A stack is periodic, with two abrupt interfaces on Si(001), and has no native oxide, interlayer, hydrogen or fixed charge. The insulator has just enough extra anions to take the electrons of the faces' cut bonds. The insulator was melted and quenched between the faces by the learned potential PET-MAD, with every mass set to 25 u, under restraints that keep the channel whole, its back bonds free of anions, the anions apart and the film unpolarised. Then r²SCAN relaxed it for up to about eight steps at one k-point, with the channel's inner planes held, and lined up the two sides by the potentials at their atoms. The insulator's edges are medians over 6 cells of the glass alone, which PET-MAD quenched and r²SCAN relaxed. They are from PBE0 with 1/ε∞ of exact exchange, in one snapshot of PET-MAD's zero-point and 300 K vibrations. The channel's edges are HSE06's at r²SCAN's lattice, with the valence edge raised as spin–orbit coupling raises r²SCAN's. The code is our DFT code, but for the channel's lattice and spin–orbit shift and the glass's ε∞, which are VASP's.", "check_against_measurements": {"summary": "This method failed its check, against internal photoemission from one group on 12 channels and photoemission from seven groups on silicon. Between channels, a change in the insulator's conduction edge over the channel's valence edge was 0.68 eV off (root mean square), where 0.5 was allowed and predicting no change gives 0.70. A change of insulator was 0.69 eV off for electrons, against 0.64, and 0.87 for holes, against 0.92. Without silica, both were about twice as far off as predicting no change. Against internal photoemission, the conduction edges of insulators other than silica lay 0.5 eV too low on silicon, on average, and 0.5 eV too high on germanium. Barriers for holes were 0.7 eV too high on average, and Al₂O₃'s and HfO₂'s on silicon 0.9 to 2.3 eV too high. Nine of the alloy channels weren't compared, SiGe among them. The channel's gap, which the barrier for electrons subtracts, is unchecked, as are the density, the permittivity and the bonds.", "properties": {}}, "caveats": ["The potential feels no long-range field, and it sets where the ions near the interface end up, and so the interface's dipole. Melting eight pairs again in r²SCAN moved their mean barriers by up to 0.7 eV, and the standard errors leave that out.", "A stack has a gap if r²SCAN gives it over 0.3 eV at its one k-point. The others are averaged in, and the mean is unsound if they are the majority.", "By our own rule, a cell is partly crystallised if its cations' strongest Bragg peak is over half a perfect crystal's. Glassy ones have 0.15 to 0.4 of it, and some lie between.", "The hybrid's gaps of these glasses can miss those of real films by about 2 eV either way. Silica's is 9.9 eV against a measured 8.9 (Afanas'ev and Stesmans, 2000)."], "against_photoemission": "This very pair wasn't compared. In the check's Ta₂O₅ on Si, the barrier for holes is 0.53 eV above one group's measured value. This design may miss by another amount.", "this_stack": {"electron_barrier_ev": 0.399, "hole_barrier_ev": 4.273, "r2scan_gap_at_one_k_point_ev": 0.579}, "mean_of_all_stacks": {"electron_barrier_ev": 0.642, "hole_barrier_ev": 4.029, "percent_with_a_gap": 90.0}, "partly_crystallised": false, "strongest_bragg_peak_of_the_cations": 0.349, "mean_atom_of_the_channel_faces": {"bonds_to_insulator_anions": 2.062, "bonds_to_insulator_cations": 0.0, "bonds_along_the_face": 0.0, "share_with_under_four_bonds": 0.0}, "largest_force_left_ev_angstrom": 0.118, "quench_ps": 13.8, "structure_from_learned_potential": {"lattice_angstrom": [[10.88, 0.0, 0.0], [0.0, 10.88, 0.0], [0.0, 0.0, 32.892]], "sites_fractional": [["Si", 0.029, 0.011, 0.4182], ["Si", 0.2252, 0.224, 0.4128], ["Si", 0.9584, 0.4872, 0.4164], ["Si", 0.2601, 0.7857, 0.4109], ["Si", 0.4589, 0.9953, 0.4178], ["Si", 0.7515, 0.2825, 0.4173], ["Si", 0.5287, 0.5239, 0.4128], ["Si", 0.7349, 0.7248, 0.4125], ["Si", 0.1157, 0.3792, 0.3778], ["Si", 0.3659, 0.1247, 0.3694], ["Si", 0.1249, 0.8866, 0.368], ["Si", 0.3739, 0.6311, 0.3759], ["Si", 0.626, 0.3816, 0.3692], ["Si", 0.8693, 0.1242, 0.3811], ["Si", 0.6186, 0.8818, 0.3793], ["Si", 0.8672, 0.6207, 0.3684], ["Si", 0.9952, 0.2482, 0.3347], ["Si", 0.2502, 0.0022, 0.3271], ["Si", 0.9994, 0.7501, 0.3309], ["Si", 0.2479, 0.5003, 0.3345], ["Si", 0.4988, 0.2505, 0.3309], ["Si", 0.7484, 0.0011, 0.3354], ["Si", 0.501, 0.7538, 0.3333], ["Si", 0.7489, 0.4984, 0.3272], ["Si", 0.125, 0.125, 0.2894], ["Si", 0.375, 0.375, 0.2894], ["Si", 0.125, 0.625, 0.2894], ["Si", 0.375, 0.875, 0.2894], ["Si", 0.625, 0.125, 0.2894], ["Si", 0.875, 0.375, 0.2894], ["Si", 0.625, 0.625, 0.2894], ["Si", 0.875, 0.875, 0.2894], ["Si", 0.0, 0.0, 0.2481], ["Si", 0.25, 0.25, 0.2481], ["Si", 0.0, 0.5, 0.2481], ["Si", 0.25, 0.75, 0.2481], ["Si", 0.5, 0.0, 0.2481], ["Si", 0.75, 0.25, 0.2481], ["Si", 0.5, 0.5, 0.2481], ["Si", 0.75, 0.75, 0.2481], ["Si", 0.125, 0.375, 0.2067], ["Si", 0.375, 0.125, 0.2067], ["Si", 0.125, 0.875, 0.2067], ["Si", 0.375, 0.625, 0.2067], ["Si", 0.625, 0.375, 0.2067], ["Si", 0.875, 0.125, 0.2067], ["Si", 0.625, 0.875, 0.2067], ["Si", 0.875, 0.625, 0.2067], ["Si", 0.0, 0.25, 0.1654], ["Si", 0.25, 0.0, 0.1654], ["Si", 0.0, 0.75, 0.1654], ["Si", 0.25, 0.5, 0.1654], ["Si", 0.5, 0.25, 0.1654], ["Si", 0.75, 0.0, 0.1654], ["Si", 0.5, 0.75, 0.1654], ["Si", 0.75, 0.5, 0.1654], ["Si", 0.125, 0.125, 0.124], ["Si", 0.375, 0.375, 0.124], ["Si", 0.125, 0.625, 0.124], ["Si", 0.375, 0.875, 0.124], ["Si", 0.625, 0.125, 0.124], ["Si", 0.875, 0.375, 0.124], ["Si", 0.625, 0.625, 0.124], ["Si", 0.875, 0.875, 0.124], ["Si", 0.0052, 0.996, 0.0852], ["Si", 0.2497, 0.2496, 0.082], ["Si", 0.9981, 0.5022, 0.0825], ["Si", 0.2545, 0.7487, 0.0818], ["Si", 0.4989, 0.0007, 0.0809], ["Si", 0.7457, 0.2553, 0.0818], ["Si", 0.5076, 0.4947, 0.0808], ["Si", 0.7447, 0.7566, 0.0833], ["Si", 0.1266, 0.3832, 0.0412], ["Si", 0.365, 0.1159, 0.0398], ["Si", 0.1358, 0.8841, 0.0426], ["Si", 0.3828, 0.623, 0.0408], ["Si", 0.6358, 0.378, 0.0338], ["Si", 0.877, 0.123, 0.048], ["Si", 0.6348, 0.887, 0.0383], ["Si", 0.8662, 0.6273, 0.0439], ["Si", 0.0055, 0.2373, 0.0081], ["Si", 0.2016, 0.0286, 0.9853], ["Si", 0.9802, 0.7733, 0.0105], ["Si", 0.2774, 0.478, 0.999], ["Si", 0.4775, 0.2586, 0.0008], ["Si", 0.7923, 0.9963, 0.9979], ["Si", 0.5306, 0.7326, 0.0029], ["Si", 0.7503, 0.5383, 0.9898], ["O", 0.8585, 0.532, 0.8471], ["Ta", 0.7266, 0.6237, 0.6715], ["O", 0.7834, 0.0761, 0.9541], ["Ta", 0.7799, 0.6941, 0.8397], ["O", 0.5162, 0.2086, 0.9559], ["O", 0.0323, 0.9678, 0.8232], ["O", 0.8807, 0.5321, 0.6693], ["O", 0.6303, 0.6252, 0.429], ["O", 0.9001, 0.7439, 0.5241], ["O", 0.2761, 0.4905, 0.554], ["Ta", 0.3012, 0.2855, 0.6531], ["O", 0.2942, 0.4018, 0.8371], ["O", 0.1275, 0.1394, 0.8929], ["O", 0.4672, 0.7933, 0.963], ["O", 0.412, 0.6278, 0.9102], ["O", 0.5091, 0.4877, 0.5742], ["O", 0.3129, 0.2682, 0.4508], ["O", 0.8601, 0.3801, 0.4311], ["O", 0.1264, 0.122, 0.4304], ["O", 0.1545, 0.7366, 0.4415], ["O", 0.9064, 0.7578, 0.8029], ["Ta", 0.3781, 0.2398, 0.8139], ["O", 0.8423, 0.7803, 0.6742], ["O", 0.2406, 0.5116, 0.9526], ["Ta", 0.5311, 0.2453, 0.8989], ["O", 0.4774, 0.8229, 0.868], ["O", 0.961, 0.3268, 0.7241], ["Ta", 0.3026, 0.8063, 0.8578], ["Ta", 0.8322, 0.241, 0.9232], ["Ta", 0.2972, 0.5038, 0.8967], ["O", 0.0783, 0.8734, 0.7372], ["O", 0.7566, 0.6235, 0.6016], ["Ta", 0.2452, 0.5311, 0.7968], ["O", 0.368, 0.4047, 0.6888], ["Si", 0.4336, 0.9726, 0.765], ["O", 0.8662, 0.8705, 0.5972], ["Ta", 0.5659, 0.6492, 0.5893], ["O", 0.8358, 0.5186, 0.9488], ["O", 0.6548, 0.2599, 0.4556], ["O", 0.3739, 0.5974, 0.77], ["O", 0.6882, 0.326, 0.9138], ["O", 0.6333, 0.6357, 0.9795], ["O", 0.3665, 0.1736, 0.8791], ["Ta", 0.585, 0.0949, 0.6871], ["O", 0.1748, 0.1923, 0.8138], ["O", 0.108, 0.5136, 0.8896], ["O", 0.2382, 0.1286, 0.6667], ["O", 0.9387, 0.3433, 0.8952], ["Si", 0.2664, 0.0913, 0.9029], ["O", 0.3484, 0.3123, 0.599], ["O", 0.1118, 0.124, 0.7348], ["O", 0.4198, 0.2951, 0.7625], ["O", 0.4705, 0.2088, 0.6653], ["O", 0.4466, 0.7187, 0.7059], ["Ta", 0.1789, 0.9889, 0.6983], ["Ta", 0.8984, 0.7044, 0.5778], ["O", 0.2931, 0.624, 0.8471], ["Ta", 0.9995, 0.7453, 0.4713], ["O", 0.8876, 0.8795, 0.9896], ["O", 0.8865, 0.2727, 0.6415], ["O", 0.8696, 0.1303, 0.877], ["Ta", 0.9389, 0.5233, 0.8977], ["Ta", 0.8678, 0.9279, 0.651], ["O", 0.1407, 0.3647, 0.6531], ["O", 0.1164, 0.6447, 0.7879], ["O", 0.6704, 0.8671, 0.9292], ["Ta", 0.068, 0.2584, 0.7645], ["O", 0.5241, 0.284, 0.8397], ["Ta", 0.4229, 0.8039, 0.6581], ["O", 0.3152, 0.9736, 0.735], ["Ta", 0.0651, 0.8153, 0.7888], ["Ta", 0.0302, 0.123, 0.8446], ["O", 0.6726, 0.6513, 0.8868], ["Ta", 0.1413, 0.6045, 0.5605], ["O", 0.131, 0.698, 0.5159], ["O", 0.6224, 0.484, 0.6754], ["O", 0.0209, 0.9829, 0.6664], ["O", 0.4032, 0.7086, 0.6093], ["O", 0.9469, 0.2223, 0.8042], ["O", 0.7475, 0.8701, 0.8509], ["O", 0.3604, 0.8853, 0.4306], ["O", 0.6503, 0.6706, 0.8036], ["O", 0.989, 0.5358, 0.5612], ["O", 0.6053, 0.7314, 0.6436], ["O", 0.5477, 0.028, 0.7375], ["Ta", 0.537, 0.6748, 0.7575], ["O", 0.4815, 0.092, 0.456], ["O", 0.4087, 0.0672, 0.8022], ["O", 0.0291, 0.7029, 0.9688], ["O", 0.2795, 0.9598, 0.8817], ["O", 0.9279, 0.935, 0.9063], ["O", 0.7411, 0.0391, 0.6662], ["O", 0.9102, 0.2845, 0.9727], ["O", 0.0997, 0.1374, 0.9888], ["O", 0.4172, 0.3872, 0.9072], ["O", 0.1632, 0.7621, 0.8903], ["Ta", 0.5281, 0.376, 0.7149], ["O", 0.5014, 0.9582, 0.6592], ["O", 0.8377, 0.7619, 0.4462], ["O", 0.3769, 0.3678, 0.995], ["O", 0.1369, 0.9243, 0.9552], ["O", 0.4417, 0.3096, 0.5244], ["O", 0.6438, 0.2461, 0.7147], ["O", 0.2353, 0.844, 0.8082], ["O", 0.6279, 0.0974, 0.8882], ["O", 0.4801, 0.8353, 0.7773], ["O", 0.0091, 0.9216, 0.4581], ["Si", 0.3954, 0.4005, 0.5616], ["O", 0.1705, 0.4007, 0.7657], ["Ta", 0.7544, 0.9742, 0.8952], ["Ta", 0.9687, 0.3792, 0.6694], ["Ta", 0.479, 0.2696, 0.4696], ["O", 0.5679, 0.4929, 0.7525], ["O", 0.9205, 0.7022, 0.8933], ["O", 0.069, 0.7179, 0.5985], ["O", 0.2596, 0.8654, 0.6652], ["Ta", 0.5482, 0.7413, 0.9122], ["O", 0.5886, 0.7404, 0.5472], ["Ta", 0.0368, 0.8153, 0.9242], ["O", 0.6802, 0.6831, 0.7226], ["O", 0.4865, 0.4366, 0.4511], ["O", 0.9875, 0.5729, 0.4561], ["O", 0.2975, 0.0848, 0.9507]]}, "structure_after_r2scan": {"lattice_angstrom": [[10.88, 0.0, 0.0], [0.0, 10.88, 0.0], [0.0, 0.0, 32.892]], "sites_fractional": [["Si", 0.0304, 0.0104, 0.4164], ["Si", 0.2265, 0.2211, 0.4114], ["Si", 0.9592, 0.4841, 0.4141], ["Si", 0.2621, 0.7842, 0.409], ["Si", 0.4595, 0.9918, 0.4159], ["Si", 0.7539, 0.2807, 0.4151], ["Si", 0.5311, 0.5209, 0.4117], ["Si", 0.7352, 0.7216, 0.4111], ["Si", 0.1175, 0.3775, 0.3772], ["Si", 0.3664, 0.1224, 0.3683], ["Si", 0.1253, 0.8849, 0.367], ["Si", 0.3752, 0.628, 0.3758], ["Si", 0.6271, 0.3801, 0.3681], ["Si", 0.8703, 0.1224, 0.3805], ["Si", 0.6198, 0.8804, 0.379], ["Si", 0.8679, 0.6198, 0.3673], ["Si", 0.9957, 0.2473, 0.3342], ["Si", 0.2496, 0.0013, 0.3263], ["Si", 0.9995, 0.7495, 0.3301], ["Si", 0.2485, 0.4996, 0.3338], ["Si", 0.4985, 0.2496, 0.3304], ["Si", 0.7487, 0.0002, 0.3347], ["Si", 0.501, 0.7527, 0.3331], ["Si", 0.7489, 0.4982, 0.3264], ["Si", 0.125, 0.125, 0.2894], ["Si", 0.375, 0.375, 0.2894], ["Si", 0.125, 0.625, 0.2894], ["Si", 0.375, 0.875, 0.2894], ["Si", 0.625, 0.125, 0.2894], ["Si", 0.875, 0.375, 0.2894], ["Si", 0.625, 0.625, 0.2894], ["Si", 0.875, 0.875, 0.2894], ["Si", 0.0, 0.0, 0.2481], ["Si", 0.25, 0.25, 0.2481], ["Si", 0.0, 0.5, 0.2481], ["Si", 0.25, 0.75, 0.2481], ["Si", 0.5, 0.0, 0.2481], ["Si", 0.75, 0.25, 0.2481], ["Si", 0.5, 0.5, 0.2481], ["Si", 0.75, 0.75, 0.2481], ["Si", 0.125, 0.375, 0.2067], ["Si", 0.375, 0.125, 0.2067], ["Si", 0.125, 0.875, 0.2067], ["Si", 0.375, 0.625, 0.2067], ["Si", 0.625, 0.375, 0.2067], ["Si", 0.875, 0.125, 0.2067], ["Si", 0.625, 0.875, 0.2067], ["Si", 0.875, 0.625, 0.2067], ["Si", 0.0, 0.25, 0.1654], ["Si", 0.25, 0.0, 0.1654], ["Si", 0.0, 0.75, 0.1654], ["Si", 0.25, 0.5, 0.1654], ["Si", 0.5, 0.25, 0.1654], ["Si", 0.75, 0.0, 0.1654], ["Si", 0.5, 0.75, 0.1654], ["Si", 0.75, 0.5, 0.1654], ["Si", 0.125, 0.125, 0.124], ["Si", 0.375, 0.375, 0.124], ["Si", 0.125, 0.625, 0.124], ["Si", 0.375, 0.875, 0.124], ["Si", 0.625, 0.125, 0.124], ["Si", 0.875, 0.375, 0.124], ["Si", 0.625, 0.625, 0.124], ["Si", 0.875, 0.875, 0.124], ["Si", 0.0071, 0.9931, 0.0853], ["Si", 0.2509, 0.2485, 0.0818], ["Si", 0.9994, 0.5003, 0.0827], ["Si", 0.254, 0.7487, 0.0822], ["Si", 0.4989, 0.0003, 0.0805], ["Si", 0.7478, 0.2526, 0.0818], ["Si", 0.5087, 0.4931, 0.0812], ["Si", 0.7458, 0.7554, 0.0836], ["Si", 0.1263, 0.3812, 0.0405], ["Si", 0.3638, 0.1137, 0.0386], ["Si", 0.1347, 0.8802, 0.0417], ["Si", 0.3826, 0.6216, 0.0417], ["Si", 0.6365, 0.3746, 0.0338], ["Si", 0.8787, 0.1187, 0.0478], ["Si", 0.6356, 0.8844, 0.0379], ["Si", 0.8647, 0.6229, 0.0446], ["Si", 0.0095, 0.2308, 0.0082], ["Si", 0.208, 0.025, 0.9885], ["Si", 0.9798, 0.7662, 0.0116], ["Si", 0.2809, 0.4764, 0.0001], ["Si", 0.4773, 0.2578, 0.0019], ["Si", 0.7962, 0.9892, 0.9981], ["Si", 0.5318, 0.7267, 0.0039], ["Si", 0.7477, 0.5322, 0.9921], ["O", 0.8571, 0.5212, 0.8504], ["Ta", 0.7379, 0.6008, 0.6711], ["O", 0.7864, 0.0682, 0.9536], ["Ta", 0.7883, 0.6848, 0.8419], ["O", 0.5157, 0.2079, 0.9561], ["O", 0.0389, 0.9579, 0.8233], ["O", 0.8907, 0.5062, 0.6664], ["O", 0.6328, 0.6216, 0.4285], ["O", 0.9085, 0.7418, 0.5234], ["O", 0.2786, 0.4681, 0.5536], ["Ta", 0.3137, 0.267, 0.6532], ["O", 0.2979, 0.3873, 0.8346], ["O", 0.1317, 0.1357, 0.8925], ["O", 0.4673, 0.7841, 0.9633], ["O", 0.3941, 0.6484, 0.9032], ["O", 0.513, 0.4786, 0.5733], ["O", 0.3167, 0.2653, 0.4489], ["O", 0.8608, 0.3789, 0.4298], ["O", 0.1283, 0.1197, 0.4297], ["O", 0.1569, 0.7355, 0.4403], ["O", 0.9186, 0.7445, 0.8064], ["Ta", 0.384, 0.227, 0.8142], ["O", 0.8577, 0.7552, 0.6755], ["O", 0.2498, 0.5174, 0.9531], ["Ta", 0.5324, 0.2417, 0.8998], ["O", 0.4823, 0.8331, 0.8708], ["O", 0.9692, 0.3054, 0.7233], ["Ta", 0.3088, 0.7884, 0.8641], ["Ta", 0.8326, 0.2355, 0.9238], ["Ta", 0.2941, 0.5023, 0.8973], ["O", 0.0925, 0.8625, 0.7389], ["O", 0.7645, 0.6059, 0.6005], ["Ta", 0.2517, 0.5177, 0.7951], ["O", 0.3788, 0.389, 0.688], ["Si", 0.4455, 0.9558, 0.767], ["O", 0.8752, 0.8523, 0.5989], ["Ta", 0.5773, 0.6372, 0.5882], ["O", 0.8337, 0.5111, 0.9508], ["O", 0.6572, 0.2548, 0.453], ["O", 0.3871, 0.5844, 0.7716], ["O", 0.6892, 0.3226, 0.9135], ["O", 0.6326, 0.6307, 0.9794], ["O", 0.37, 0.1648, 0.8799], ["Ta", 0.6023, 0.0784, 0.69], ["O", 0.1822, 0.1784, 0.813], ["O", 0.1083, 0.5006, 0.8919], ["O", 0.2551, 0.1073, 0.6661], ["O", 0.9385, 0.3369, 0.8955], ["Si", 0.2682, 0.0806, 0.9033], ["O", 0.3652, 0.296, 0.5996], ["O", 0.1282, 0.1108, 0.7333], ["O", 0.428, 0.2776, 0.7617], ["O", 0.4845, 0.194, 0.6695], ["O", 0.4624, 0.7068, 0.7065], ["Ta", 0.1924, 0.9714, 0.6993], ["Ta", 0.9052, 0.6887, 0.5756], ["O", 0.2751, 0.6086, 0.8454], ["Ta", 0.0013, 0.7422, 0.4689], ["O", 0.892, 0.8733, 0.9876], ["O", 0.9001, 0.2451, 0.641], ["O", 0.8709, 0.1246, 0.8767], ["Ta", 0.939, 0.5166, 0.9012], ["Ta", 0.8817, 0.9042, 0.653], ["O", 0.1525, 0.3418, 0.6528], ["O", 0.1233, 0.6305, 0.7829], ["O", 0.6756, 0.8633, 0.9296], ["Ta", 0.0791, 0.2421, 0.7643], ["O", 0.5275, 0.2751, 0.8395], ["Ta", 0.4376, 0.7925, 0.6587], ["O", 0.3295, 0.9565, 0.7358], ["Ta", 0.078, 0.8007, 0.7903], ["Ta", 0.0329, 0.1115, 0.8454], ["O", 0.6688, 0.646, 0.8869], ["Ta", 0.1436, 0.585, 0.5567], ["O", 0.1375, 0.6822, 0.5134], ["O", 0.6333, 0.4618, 0.6752], ["O", 0.0367, 0.9585, 0.6669], ["O", 0.4193, 0.7047, 0.6087], ["O", 0.9558, 0.2096, 0.8036], ["O", 0.7497, 0.8625, 0.8512], ["O", 0.3606, 0.8833, 0.4295], ["O", 0.6636, 0.6567, 0.8032], ["O", 0.9866, 0.5241, 0.5561], ["O", 0.6183, 0.7104, 0.6443], ["O", 0.5617, 0.0095, 0.7393], ["Ta", 0.5494, 0.6578, 0.7581], ["O", 0.4844, 0.0877, 0.4541], ["O", 0.4179, 0.0534, 0.8029], ["O", 0.0302, 0.6946, 0.9699], ["O", 0.2749, 0.9495, 0.881], ["O", 0.9305, 0.9291, 0.9046], ["O", 0.7562, 0.0151, 0.6701], ["O", 0.9106, 0.2775, 0.9729], ["O", 0.1037, 0.1351, 0.987], ["O", 0.4227, 0.3925, 0.905], ["O", 0.1627, 0.7505, 0.894], ["Ta", 0.537, 0.3545, 0.7152], ["O", 0.5156, 0.9455, 0.6593], ["O", 0.8388, 0.757, 0.4453], ["O", 0.3775, 0.3657, 0.9924], ["O", 0.138, 0.9213, 0.9555], ["O", 0.4486, 0.2976, 0.5241], ["O", 0.6591, 0.2287, 0.7171], ["O", 0.2414, 0.8227, 0.8125], ["O", 0.6313, 0.0948, 0.8887], ["O", 0.4921, 0.8189, 0.7786], ["O", 0.0088, 0.9192, 0.4559], ["Si", 0.4025, 0.3858, 0.5612], ["O", 0.1765, 0.3863, 0.7636], ["Ta", 0.7586, 0.971, 0.8944], ["Ta", 0.9794, 0.3545, 0.6687], ["Ta", 0.4824, 0.2643, 0.468], ["O", 0.5749, 0.4758, 0.7515], ["O", 0.9194, 0.6946, 0.8943], ["O", 0.0752, 0.6978, 0.5955], ["O", 0.2728, 0.8466, 0.6663], ["Ta", 0.5537, 0.7446, 0.9135], ["O", 0.6037, 0.7295, 0.5467], ["Ta", 0.0379, 0.8129, 0.9271], ["O", 0.6933, 0.6578, 0.7225], ["O", 0.4891, 0.4319, 0.4498], ["O", 0.9907, 0.5701, 0.4538], ["O", 0.3011, 0.0737, 0.9506]]}, "definitions": "The barrier for holes is the channel's valence edge less the insulator's, and that for electrons is the insulator's conduction edge less the channel's. By our own rule, the glass's valence edge passes over one filled level for every 20 anions, which in oxides usually puts it 0.2 to 0.7 eV under the highest, and with nitrogen can put it further. Its conduction edge passes over up to as many empty levels that are spread over fewer than ten atoms.", "run_times": ["r²SCAN and HSE06 on the channel's crystal in our DFT code (8 atoms): 26 s on 16 vCPUs (Intel Xeon).", "melt, quench and vibrations of the glass with PET-MAD, 6 runs (100 atoms): 1,555 to 1,980 s each on 4 vCPUs (AMD EPYC).", "r²SCAN relaxation of the glass in our DFT code, 6 runs (100 atoms): 198 to 371 s each on 16 vCPUs (AMD EPYC, Intel Xeon).", "levels of the glass in our DFT code, once with HSE06 and twice with dielectric-dependent PBE0, 6 runs (100 atoms): 230 to 503 s each on 16 vCPUs (AMD EPYC, Intel Xeon).", "melt and quench of the insulator on the channel with PET-MAD, 10 runs (211 atoms): 516 to 1,146 s each on 16 vCPUs (AMD EPYC, Intel Xeon).", "r²SCAN relaxation of the stack in our DFT code, 10 runs (211 atoms): 129 to 373 s each on 16 vCPUs (AMD EPYC, Intel Xeon)."]}